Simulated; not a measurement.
{"formula": "Ba2Zn2GeSi", "space_group": "P4mm", "property": "electric field gradients and quadrupole couplings", "method": {"name": "r²SCAN", "program": "dft", "known_error": "In our tests on 74 crystals, 83 quadrupole couplings of various elements lay typically 10% from the measured ones, and within 25% four times in five, though small ones can be far off."}, "notes": ["The gradients are for atoms at rest. Vzz is the tensor's principal value of largest size. A coupling is the size of eQVzz/h, for the isotope's tabulated quadrupole moment Q (Stone, IAEA, INDC(NDS)-0833, 2021). A site's number counts its element's sites in the structure's order."], "caution": "Some of these results are doubtful; see the notes after them.", "structure": {"cell": {"a": 4.509, "c": 7.698}, "sites": [["Ba", "1a", 0, 0, 0], ["Ba", "1b", 0.5, 0.5, 0.3683], ["Zn", "2c", 0.5, 0, 0.6863], ["Ge", "1a", 0, 0, 0.4947], ["Si", "1b", 0.5, 0.5, 0.8653]], "relaxed_in": "r²SCAN", "starting_structure": "a calculated one from the Open Quantum Materials Database"}, "values": {"sites": {"Ba1": {"Vzz_1e21_V_per_m2": 4.02, "asymmetry": 0.0, "isotope": "137Ba", "quadrupole_coupling_size_MHz": 22.9, "highest_NQR_line_MHz": 11.5}, "Ba2": {"Vzz_1e21_V_per_m2": 4.31, "asymmetry": 0.0, "isotope": "137Ba", "quadrupole_coupling_size_MHz": 24.6, "highest_NQR_line_MHz": 12.3}, "Zn": {"Vzz_1e21_V_per_m2": -1.67, "asymmetry": 0.63, "Vzz_axis": "along c", "isotope": "67Zn", "quadrupole_coupling_size_MHz": 4.92, "highest_NQR_line_MHz": 1.38}, "Ge": {"Vzz_1e21_V_per_m2": 0.35, "asymmetry": 0.0, "isotope": "73Ge", "quadrupole_coupling_size_MHz": 1.66, "highest_NQR_line_MHz": 0.276}, "Si": {"Vzz_1e21_V_per_m2": -0.26, "asymmetry": 0.0}}}, "ground_state": {"method": "r²SCAN", "program": "dft", "energy_above_hull_meV_per_atom": 55, "magnetic_order": "none"}, "notes_on_the_results": {"notes": ["At Ba1, Ba2, Ge and Si, a coarser mesh of k-points may change the gradient by up to a quarter, or by 0.04 × 10²¹ V/m² where it is small.", "The remaining notes are on the crystal's structure and ground state.", "Another structure of this formula, one from OQMD in space group P-6m2, lies 54 meV per atom below the crystal."]}, "run_times": {"this_property": ["r²SCAN single point with electric field gradients (6 atoms, 2,592 k-points): 20 s on 16 vCPUs (Intel Xeon).", "r²SCAN single point with electric field gradients (6 atoms, 1,210 k-points): 16 s on 4 vCPUs (AMD EPYC).", "Together these used 6.4 vCPU-minutes."]}}